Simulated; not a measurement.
{"formula": "AuGaO2", "space_group": "P6_3/mmc", "property": "effective masses", "method": {"name": "r²SCAN without spin–orbit coupling or phonons, as the bare bands' conductivity masses, averaged over each edge's carriers at 300 K", "program": "The DFT code and BoltzTraP2 26.3.1"}, "notes": ["A carrier's mass is the harmonic mean over directions.", "The distance to the next band is the least at one k-point, among the states within 0.1 eV of the edge.", "Spin–orbit coupling on its heavy atoms can change the masses markedly."], "caution": "Some of these results are doubtful; see the notes after them.", "structure": {"cell": {"a": 3.003, "c": 12.32}, "sites": [["Au", "2c", "1/3", "2/3", 0.25], ["Ga", "2a", 0, 0, 0], ["O", "4f", "1/3", "2/3", 0.0802]], "relaxed_in": "r²SCAN", "starting_structure": "a calculated one from the Materials Project"}, "values": {"electron_mass_mₑ": 0.41, "electron_masses_by_direction_mₑ": {"in the ab plane": 0.52, "along c": 0.28}, "electron_density_of_states_mass_mₑ": 0.42, "effective_density_of_conduction_states_at_300_K_per_cm3": 6.7e+18, "conduction_bottom_at": "Γ", "distance_to_the_next_conduction_band_eV": 1.45, "hole_mass_mₑ": 0.67, "hole_masses_by_direction_mₑ": {"in the ab plane": 0.49, "along c": 2.4}, "hole_density_of_states_mass_mₑ": 3.0, "effective_density_of_valence_states_at_300_K_per_cm3": 1.3e+20, "valence_top_at": "M", "distance_to_the_next_valence_band_eV": 0.03}, "ground_state": {"method": "r²SCAN", "program": "dft", "energy_above_hull_meV_per_atom": 3, "magnetic_order": "none"}, "notes_on_the_results": {"notes": ["The gap of these bands, 0.27 eV, is well under HSE06's with spin–orbit coupling, 0.98, so a light band's mass is probably too light.", "The remaining notes are on the crystal's structure and ground state.", "In r²SCAN, a gap as narrow as this crystal's is often half the real one, or less."], "on_the_method": {"known_error": "These bands' gap is far from HSE06's, which our tests don't cover, and a light band's mass can then be off by a factor of two or more."}}, "run_times": {"this_property": ["r²SCAN single point with band energies, 4 runs (8 atoms, 300 k-points): from 11 s (bands at 72 k-points) to 17 s (bands at 67 k-points) on 4 vCPUs (AMD EPYC), summing to 58 s.", "r²SCAN single point with band energies, 2 runs (8 atoms, 300 k-points, bands at 320 k-points): 6 to 9 s each on 16 vCPUs (AMD EPYC).", "BoltzTraP2, band interpolation and Boltzmann transport (8 atoms, 3 bands, 534 irreducible k-points): 58 s on 4 vCPUs (AMD EPYC).", "Together these used 12 vCPU-minutes."]}}